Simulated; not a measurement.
{"formula": "Mg3(PO4)2", "space_group": "P2_1/c", "property": "electric field gradients and quadrupole couplings", "method": {"name": "r²SCAN", "program": "dft", "known_error": "In our tests on 74 crystals, 83 quadrupole couplings of various elements lay typically 10% from the measured ones, and within 25% four times in five, though small ones can be far off."}, "notes": ["The gradients are for atoms at rest. Vzz is the tensor's principal value of largest size. A coupling is the size of eQVzz/h, for the isotope's tabulated quadrupole moment Q (Stone, IAEA, INDC(NDS)-0833, 2021). A site's number counts its element's sites in the structure's order.", "The remaining notes are on the crystal's structure and ground state.", "A crystal with this formula and space group has been made, but this one began from another, predicted structure, and needn't have the same arrangement of atoms.", "The gap in r²SCAN is typically 20 to 30% too narrow, by our tests."], "caution": "Some of these results are doubtful; see the notes after them.", "values": {"sites": {"Mg1": {"Vzz_1e21_V_per_m2": 2.72, "asymmetry": 0.65, "Vzz_axis": "at 82° to its shortest bond (to O)", "isotope": "25Mg", "quadrupole_coupling_size_MHz": 13.1, "highest_NQR_line_MHz": 3.67}, "Mg2": {"Vzz_1e21_V_per_m2": 1.15, "asymmetry": 0.84, "Vzz_axis": "at 87° to its shortest bond (to O)", "isotope": "25Mg", "quadrupole_coupling_size_MHz": 5.52, "highest_NQR_line_MHz": 1.5}, "P": {"Vzz_1e21_V_per_m2": 1.71, "asymmetry": 0.69}, "O1": {"Vzz_1e21_V_per_m2": 9.68, "asymmetry": 0.41, "isotope": "17O", "quadrupole_coupling_size_MHz": 5.99, "highest_NQR_line_MHz": 1.74}, "O2": {"Vzz_1e21_V_per_m2": 9.43, "asymmetry": 0.38, "isotope": "17O", "quadrupole_coupling_size_MHz": 5.84, "highest_NQR_line_MHz": 1.7}, "O3": {"Vzz_1e21_V_per_m2": 9.11, "asymmetry": 0.16, "isotope": "17O", "quadrupole_coupling_size_MHz": 5.64, "highest_NQR_line_MHz": 1.68}, "O4": {"Vzz_1e21_V_per_m2": 9.49, "asymmetry": 0.25, "isotope": "17O", "quadrupole_coupling_size_MHz": 5.87, "highest_NQR_line_MHz": 1.74}}}, "structure": {"cell": {"a": 5.545, "b": 9.137, "c": 5.7, "beta": 106.91}, "sites": [["Mg", "2a", 0, 0, 0], ["Mg", "4e", 0.3539, 0.1408, 0.6004], ["P", "4e", 0.2275, 0.6413, 0.0692], ["O", "4e", 0.0082, 0.2379, 0.497], ["O", "4e", 0.2343, 0.5308, 0.2766], ["O", "4e", 0.2558, 0.5418, 0.8536], ["O", "4e", 0.4721, 0.7317, 0.1308]], "relaxed_in": "r²SCAN", "starting_structure": "a calculated one from the Alexandria database"}, "ground_state": {"method": "r²SCAN", "program": "dft", "energy_above_hull_meV_per_atom": 53, "magnetic_order": "none"}, "notes_on_the_results": {"notes": ["Where the asymmetry is near 1, Vzz's sign and axis say little.", "The remaining notes are on the crystal's structure and ground state.", "The crystal lies 53 meV per atom above another structure of this formula, a measured one (COD 2017953) in space group P2_1/c too but with its atoms arranged differently."]}, "run_times": {"this_property": ["r²SCAN single point with electric field gradients (26 atoms, 144 k-points): 9 s on 16 vCPUs (Intel Xeon)."]}}